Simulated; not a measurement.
{"formula": "KTbS2", "space_group": "R-3m", "property": "point defect", "of": {"defect": "K on Tb's site"}, "method": {"name": "DD-RSH-CAM supercell at one k-point, with the atoms held where r²SCAN+rVV10 left them after a search in PBEsol, and corrected for its size", "program": "VASP 6.6.1, with our DFT code for the band gap and the permittivities, and pydefect 0.10.1 for the correction"}, "notes": ["Charges from +2 to −2 were calculated, in a supercell of 48 atoms whose images lie 11.1 Å apart. There, at one mean-value k-point, away from Γ, VASP relaxed 14 defect structures with PBEsol, and then, with r²SCAN+rVV10, the best at each charge that the defect held. A relaxation stops, often at its first step in the second functional, once it is predicted to gain under 4 meV more in the first or 8 meV in the second, and that gain is counted. One that runs out of steps may have up to 50 meV left. The size correction (after Kumagai and Oba) uses a static permittivity of 7.0 to 13.4 by axis.", "This K has no valence electron left to give once the defect's charge is −2, so at 0 the further holes are on the host's atoms. Only the nearest neighbours are listed, so longer bonds may be left out.", "The remaining notes are on the crystal's structure and ground state.", "Tb is calculated as trivalent, with its 4f electrons held in the core, so their moment and levels are left out. Its PAW file is pslibrary's, regenerated with an added f projector that was set by agreement with VASP.", "The gap in r²SCAN+rVV10 is usually too narrow, but the 4f levels that are left out, above all Pr's and Tb's, can really lie inside a wide gap, and make the real one narrower still."], "caution": "Some of these results are doubtful; see the notes after them.", "values": {"host_band_gap_eV": 3.95, "stable_charges": [0, -1, -2], "transition_levels": [{"charges": "0/-1", "above_valence_band_eV": 0.98, "below_conduction_band_eV": 2.97}, {"charges": "-1/-2", "above_valence_band_eV": 1.02, "below_conduction_band_eV": 2.92}]}, "structure": {"cell": {"a": 4.037, "c": 21.801}, "sites": [["K", "3a", 0, 0, 0], ["Tb", "3b", 0, 0, 0.5], ["S", "6c", 0, 0, 0.2351]], "relaxed_in": "r²SCAN+rVV10", "starting_structure": "a measured one from the Crystallography Open Database"}, "ground_state": {"method": "r²SCAN+rVV10", "program": "our DFT code", "energy_above_hull_meV_per_atom": 0, "magnetic_order_without_4f_moments": "none"}, "notes_on_the_results": {"notes": ["VASP then ran DD-RSH-CAM on four of the defect's structures and on the perfect cell, with the atoms held. Those are the states that were stable in r²SCAN or might become so, and the hybrid hasn't tested any other charge. The valence-band top is the perfect cell's highest level, moved by r²SCAN's step from its k-point to the true top, and the gap of 3.9 eV is DD-RSH-CAM's by our DFT code. The 4f electrons of Tb are held in the core, so any band edge, level or trapping that they would bring is left out. DD-RSH-CAM's share of exact exchange falls from 100% at short range to 22% at long range, which is the inverse of the crystal's electronic permittivity, and is half way between at 0.4 Å.", "As the Fermi level rises through the gap, the defect's charge goes from 0 to −1, then −2. (0/−1) lies 0.98 eV above the valence-band top and 2.97 eV below the conduction-band bottom. (−1/−2) lies 1.02 eV above the valence-band top and 2.92 eV below the conduction-band bottom. No positive state was found to be stable in the gap.", "Counting from the valence-band top, the study from r²SCAN+rVV10's energies, in HSE06's gap of 3.2 eV, has (0/−1) not settled; (−1/−2) at 0.98 eV. That puts (−1/−2) 2.21 eV below HSE06's conduction-band bottom. That study's energy at a charge of −1 isn't plain r²SCAN's, whose self-interaction tends to spread a carrier. The trapped hole's energy is taken from its orbital, as calculated in the same structure without that carrier.", "At a charge of −2, it has 6 S at 3.01 Å, where Tb had 6 S at 2.77 Å. At a charge of −1, with one unpaired electron and 61% of the atoms' spin on one S, it has 6 S at 3.01 to 3.06 Å, where Tb had 6 S at 2.77 Å. At a charge of 0, it has 6 S at 2.80 to 3.05 Å, where Tb had 6 S at 2.77 Å, and lies 0.5 Å off the site, and 2 S atoms have moved 0.8 Å off their sites, and two S have formed a bond of 2.16 Å.", "With self-interaction taken out, the study in r²SCAN traps a hole 0.98 eV from the valence-band top, at a charge of −1. Methods can differ by half an eV or more on such a carrier, even on one structure.", "The charge −1 is stable by only 0.02 eV, which is within this method's error, so it may not be stable at all."], "on_the_method": {"known_error": "This sort of defect wasn't checked systematically, but donors' levels deeper than 0.1 eV were 0.4 eV from measured ones on average, and anion vacancies' 0.2 eV."}}, "run_times": {"this_property": ["Our DFT code, r²SCAN DFPT permittivity and Born charges with their ground state (4 atoms, 108 k-points, 256-point k-mesh for the field's response in a reduced basis, 400-point k-mesh for the sum of the electric susceptibility): 77 s on 4 vCPUs (AMD EPYC).", "Our DFT code, RPA@r²SCAN dielectric matrix at one q-point with its ground state (4 atoms, 4 k-points, 921 empty bands, 150 eV screening cutoff): 7 s on 16 vCPUs (Intel Xeon).", "Our DFT code, DD-RSH-CAM single point (4 atoms, 108 k-points): 13 s on 16 vCPUs (Intel Xeon).", "Our DFT code, r²SCAN single point, 2 runs (4 atoms): 6 s (108 k-points) and 8 s (400 k-points) on 4 vCPUs (AMD EPYC).", "Our DFT code, r²SCAN single point with band energies, 3 runs (4 atoms): from 5 s (108 k-points, bands at 8 k-points) to 7 s (196 k-points, bands at 4 k-points) on 4 vCPUs (AMD EPYC), summing to 19 s.", "Our DFT code, HSE06 single point (4 atoms, 108 k-points): 12 s on 16 vCPUs (AMD EPYC).", "Our DFT code, r²SCAN DFPT Γ-point phonons, permittivity and Born charges with their ground state (4 atoms, 108 k-points, 256-point k-mesh for the field's response in a reduced basis, 400-point k-mesh for the sum of the electric susceptibility): 2.7 min on 4 vCPUs (AMD EPYC).", "pydefect, finite-size charge corrections, 20 runs: 2 to 4 s each on 4 vCPUs, summing to 56 s.", "Its runs, timed or not, include those on the perfect crystal, and the semilocal search for the defect's structures."]}}